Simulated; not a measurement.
{"title": "Infrared bands before and after a step. Cl* + H* → HCl(g), with both atoms from the first of two neighbouring top atoms that aren't dimerised (SiH–Cl and SiH–H) on otherwise H-covered Si(001)-2×1", "sort": "recombinative desorption", "process": "epitaxy on Si from the vapour, or its doping, pretreatment or contamination", "equation": "Cl* + H* → HCl(g)", "surface": "H-covered Si(001)-2×1: rows of dimers, of which one in eight is opened into two units like those of the dihydride. Each dangling bond bears H, except at the reacting site. The site is two neighbouring top atoms that aren't dimerised (Si and Si), of which the first bears Cl and the second H. Each also has an outer H. In this step both atoms leave the first. A later move of H from the second, which would give a monohydride dimer, wasn't sought. In the equation, * marks a group on the surface.", "series": [{"series": "recombinative desorption, as the site changes (reaction: Cl* + H* → HCl(g); crystal: Si; face: (001)-2×1; cover of the other sites: H)", "what_changes": "the site", "here": "with both atoms from the first of two neighbouring top atoms that aren't dimerised (SiH–Cl and SiH–H)"}, {"series": "recombinative desorption, as the reaction changes (crystal: Si; face: (001)-2×1; cover of the other sites: H; site: two neighbouring top atoms that aren't dimerised, of which only the first reacts)", "what_changes": "the reaction", "here": "Cl* + H* → HCl(g), with both atoms from the first of two neighbouring top atoms that aren't dimerised (SiH–Cl and SiH–H)"}, {"series": "recombinative desorption, as the crystal changes (reaction: Cl* + H* → HCl(g); face: (001)-2×1; cover of the other sites: H; site: two neighbouring top atoms that aren't dimerised, of which only the first reacts)", "what_changes": "the crystal", "here": "Si, with both atoms from the first of two neighbouring top atoms that aren't dimerised (SiH–Cl and SiH–H)"}, {"series": "recombinative desorption, as the site's atoms change (reaction: Cl* + H* → HCl(g); crystal: Si; face: (001)-2×1; cover of the other sites: H; site: two neighbouring top atoms that aren't dimerised, of which only the first reacts)", "what_changes": "the site's atoms", "here": "with both atoms from the first of two neighbouring top atoms that aren't dimerised (SiH–Cl and SiH–H)"}, {"series": "recombinative desorption, as the strain changes (reaction: Cl* + H* → HCl(g); crystal: Si; face: (001)-2×1; cover of the other sites: H; with both atoms from the first of two neighbouring top atoms that aren't dimerised (SiH–Cl and SiH–H))", "what_changes": "the strain", "here": "none"}, {"series": "recombinative desorption, as the top layers change (reaction: Cl* + H* → HCl(g); crystal: Si; face: (001)-2×1; cover of the other sites: H; site: two neighbouring top atoms that aren't dimerised, of which only the first reacts)", "what_changes": "the top layers", "here": "the crystal's own, with both atoms from the first of two neighbouring top atoms that aren't dimerised (SiH–Cl and SiH–H)"}], "method": {"structures": "The slab has 7 atomic layers, and was built at the bulk's r²SCAN+rVV10 lattice constants. Its lowest two layers are held, as is the underside's ending of H. The top's reconstruction and cover were chosen, and weren't tested against others. A learned potential (or in a few steps a rule) proposed the step's product, and r²SCAN+rVV10 in our DFT code relaxed it and the surface before the step. Lower forms may exist. The periodic cell is 15.37 by 15.37 Å at 90°, with about 10 Å of vacuum along z. For this record each method relaxed all but the 64 held atoms again, in that same cell, by our quasi-Newton optimiser on VASP's forces, to 0.015 eV/Å unless a doubt says otherwise.", "dft": "Plane-wave PAW DFT in VASP 6.6.1, with a cutoff of 520 eV, the single k-point (0.25, 0.25), Gaussian smearing of 0.02 eV, a dipole correction, and no spin unless a note says so. A value is r²SCAN+rVV10's unless it names another method.", "vibrations": "Each method's force constants are from central differences of its forces, at ±0.03 Å, or ±0.015 Å for an H on C, N, O, F or another H. Only the atoms whose positions are listed move: the added and the reacting groups, some other groups whose bond to H the step stretches, shortens or turns, and some of the atoms that hold them. The others are held in place, and atoms that a translation of the slab relates share their constants.", "bands": "A band gathers nearby modes with one assignment, and gives their summed intensity and their mean wavenumber, weighted by the intensities of r²SCAN+rVV10's modes. Another method's modes, and those with every moving H replaced by D, are matched by overlap, and left out where that is poor. Modes under 300 cm⁻¹ aren't given, nor the slab's own, nor most that are dark because like groups move out of phase. A band's coupling is the kinetic energy that the held neighbours would have as free masses, as a share of its own. It's stated from 4%, where the band is less sure, and the band is left out from 8%, or from 30% for a ligand's own motion. Some that are given still lie among the slab's own phonons, and would mix with them.", "assignments": "Our code makes the assignments, by each bond's share of the potential energy and the bends' kinetic energies. Shares are rough for bends, and for bonds in a ring or a bridge, so a name with a share under half is unsure too. “On” lists a group's bonded neighbours, and a dash says nothing of a bond's order. Symmetric and antisymmetric compare a bridge's bonds to like atoms, and otherwise the like bonds of the atom that is named first. A force constant is the Cartesian one between the bond's two atoms, along the bond, and not a valence one.", "intensities": "An intensity is the usual double-harmonic one, per mole of cells, for only the named directions of the field. The normal one is from the slope of the whole cell's dipole, so it includes the slab's screening, and is that for a field in the vacuum. That slope is found from the forces in fields of ±0.1 V/Å. The in-plane one sums both directions, from PBEsol's Born charges by perturbation theory, with no dipole correction. These are rough on so few k-points, and what their sum misses zero by is taken off the slab's own heavy atoms. ", "anharmonicity": "“With anharmonicity” is an estimate for stretches of H, which takes each bond as a Morse oscillator whose exponent is from DFT's forces at ±0.06 Å, with one exponent for all of a carbon's H. It's rough for hydrogen-bonded groups."}, "known_errors": ["Against 31 measured bands of groups on semiconductors, r²SCAN+rVV10's wavenumbers (with anharmonicity for stretches of H, and otherwise harmonic) are a median 0.6% off, or 12 cm⁻¹, with 12 too high. 30 are within 6%, and the worst is 7% off. Of 23 differences of 20 cm⁻¹ or more between like bands, 23 have the right sign, and their median error is 30%. That passed our marks, which were a median of 2.5%, nine in ten within 6%, four signs in five, and differences to 50%.", "Intensities weren't checked on surfaces. In 21 measured bands of 8 small gases, r²SCAN+rVV10's are a median 18% off, and lie between 0.7 and 1.6 times the measured ones, which are themselves unsure by 10 to 20%.", "On 10 structures, letting one more shell of atoms move moved the bands above 1200 cm⁻¹ by a median of under 0.1% (at most 0.9%), and moved or split the lower ones by a median 0.7% (at most 7.4%). The former's intensities of over 10 km/mol changed by a median of under 1% (at most 87%).", "On 10 structures, a cutoff of 800 eV with finer grids (or on a metal a finer k-mesh and semicore shells) moved the bands above 1200 cm⁻¹ by a median 0.4% (at most 0.9%), and moved or split the lower ones by a median 0.2% (at most 2.1%). The former's intensities of over 10 km/mol changed by a median 3% (at most 25%).", "Wavenumbers are unscaled, and are for this one structure at rest, with its periodic images moving in phase. Overtones, Fermi resonances, line widths, temperature, other conformers and sites, and coupling to groups that are held are all left out."], "before_the_step": {"moving_atoms": "Si₂H₃Cl", "modes_given": "10 of 18", "bands": [{"assignment": "Si–H stretch of SiH₂ on two Si", "at": "Si12", "modes": 1, "harmonic_per_cm": {"r²SCAN+rVV10": 2234, "rev-vdW-DF2": 2161, "PBEsol": 2146}, "with_anharmonicity_per_cm": 2159, "harmonic_with_D_per_cm": 1608, "bond_Å": {"r²SCAN+rVV10": 1.482, "rev-vdW-DF2": 1.494, "PBEsol": 1.499}, "force_constant_eV_per_Å2": 16.8}, {"assignment": "Si–H stretch of SiH₂ on two Si", "at": "Si12", "modes": 1, "harmonic_per_cm": {"r²SCAN+rVV10": 2165, "rev-vdW-DF2": 2093, "PBEsol": 2084}, "with_anharmonicity_per_cm": 2086, "harmonic_with_D_per_cm": 1553, "bond_Å": {"r²SCAN+rVV10": 1.492, "rev-vdW-DF2": 1.504, "PBEsol": 1.508}, "force_constant_eV_per_Å2": 15.9}, {"assignment": "Si–H stretch of SiH on Cl and two Si", "at": "Si11", "modes": 1, "harmonic_per_cm": {"r²SCAN+rVV10": 2163, "rev-vdW-DF2": 2087, "PBEsol": 2057}, "with_anharmonicity_per_cm": 2082, "harmonic_with_D_per_cm": 1555, "normal_intensity_km_per_mol": {"r²SCAN+rVV10": 0.3, "rev-vdW-DF2": 0.0, "PBEsol": 0.0}, "bond_Å": {"r²SCAN+rVV10": 1.49, "rev-vdW-DF2": 1.503, "PBEsol": 1.511}, "force_constant_eV_per_Å2": 15.8}, {"assignment": "scissor of SiH₂ on two Si", "at": "Si12", "modes": 1, "harmonic_per_cm": {"r²SCAN+rVV10": 905, "rev-vdW-DF2": 874, "PBEsol": 849}, "harmonic_with_D_per_cm": 653}, {"assignment": "bend of SiH on Cl and two Si", "at": "Si11", "modes": 1, "harmonic_per_cm": {"r²SCAN+rVV10": 772, "rev-vdW-DF2": 736, "PBEsol": 715}, "harmonic_with_D_per_cm": 565}, {"assignment": "wag of SiH₂ on two Si", "at": "Si12", "share_percent": 64, "mixed_with": "bend of SiH on Cl and two Si (31%)", "modes": 1, "harmonic_per_cm": {"r²SCAN+rVV10": 656, "rev-vdW-DF2": 629, "PBEsol": 617}, "harmonic_with_D_per_cm": 497, "normal_intensity_km_per_mol": {"r²SCAN+rVV10": 0.0, "rev-vdW-DF2": 0.0, "PBEsol": 0.0}}, {"assignment": "bend of SiH on Cl and two Si", "at": "Si11", "share_percent": 62, "mixed_with": "wag of SiH₂ on two Si (33%)", "modes": 1, "harmonic_per_cm": {"r²SCAN+rVV10": 648, "rev-vdW-DF2": 619, "PBEsol": 608}, "harmonic_with_D_per_cm": 483, "normal_intensity_km_per_mol": {"r²SCAN+rVV10": 0.0, "rev-vdW-DF2": 0.0, "PBEsol": 0.0}}, {"assignment": "twist of SiH₂ on two Si", "at": "Si12", "modes": 1, "harmonic_per_cm": {"r²SCAN+rVV10": 601, "rev-vdW-DF2": 578, "PBEsol": 577}, "harmonic_with_D_per_cm": 426, "normal_intensity_km_per_mol": {"r²SCAN+rVV10": 0.0, "rev-vdW-DF2": 0.0, "PBEsol": 0.0}}, {"assignment": "Si–Cl stretch of Cl on Si", "at": "Cl162", "modes": 1, "harmonic_per_cm": {"r²SCAN+rVV10": 533, "rev-vdW-DF2": 510, "PBEsol": 521}, "harmonic_with_D_per_cm": 525, "bond_Å": {"r²SCAN+rVV10": 2.072, "rev-vdW-DF2": 2.09, "PBEsol": 2.078}, "force_constant_eV_per_Å2": 13.7}, {"assignment": "rock of SiH₂ on two Si", "at": "Si12", "coupling_percent": 8, "modes": 1, "harmonic_per_cm": {"r²SCAN+rVV10": 383, "rev-vdW-DF2": 372, "PBEsol": 364}, "harmonic_with_D_per_cm": 300, "normal_intensity_km_per_mol": {"r²SCAN+rVV10": 0.0, "rev-vdW-DF2": 0.0, "PBEsol": 0.0}}], "agreement": "rev-vdW-DF2's wavenumbers lie a mean 3.8% below r²SCAN+rVV10's, and it agrees on the order of 12 of 12 pairs of bands 20 to 200 cm⁻¹ apart. PBEsol's wavenumbers lie a mean 4.9% below r²SCAN+rVV10's, and it agrees on the order of 12 of 12 pairs of bands 20 to 200 cm⁻¹ apart.", "positions_Å": "Si11 7.37 7.69 13.79; Si12 11.68 7.69 13.84; H145 5.90 7.69 14.03; H146 13.06 7.69 14.40; H161 10.73 7.69 14.98; Cl162 8.15 7.69 15.71"}, "after_the_step": {"moving_atoms": "SiH₂", "modes_given": "6 of 9", "bands": [{"assignment": "Si–H stretch of SiH on two Si", "at": "Si12", "modes": 1, "harmonic_per_cm": {"r²SCAN+rVV10": 2166, "rev-vdW-DF2": 2088, "PBEsol": 2091}, "with_anharmonicity_per_cm": 2086, "harmonic_with_D_per_cm": 1558, "bond_Å": {"r²SCAN+rVV10": 1.492, "rev-vdW-DF2": 1.505, "PBEsol": 1.508}, "force_constant_eV_per_Å2": 16.2}, {"assignment": "antisymmetric stretch of H on two Si", "at": "H161", "modes": 1, "harmonic_per_cm": {"r²SCAN+rVV10": 1585, "rev-vdW-DF2": 1510, "PBEsol": 1538}, "harmonic_with_D_per_cm": 1127}, {"assignment": "bend of H on two Si", "at": "H161", "share_percent": 64, "mixed_with": "bend of SiH on two Si (33%)", "modes": 1, "harmonic_per_cm": {"r²SCAN+rVV10": 812, "rev-vdW-DF2": 792, "PBEsol": 793}, "harmonic_with_D_per_cm": 599, "normal_intensity_km_per_mol": {"r²SCAN+rVV10": 0.7, "rev-vdW-DF2": 0.9, "PBEsol": 0.1}}, {"assignment": "bend of SiH on two Si", "at": "Si12", "modes": 1, "harmonic_per_cm": {"r²SCAN+rVV10": 655, "rev-vdW-DF2": 628, "PBEsol": 616}, "harmonic_with_D_per_cm": 495, "normal_intensity_km_per_mol": {"r²SCAN+rVV10": 0.0, "rev-vdW-DF2": 0.0, "PBEsol": 0.0}}, {"assignment": "bend of H on two Si", "at": "H161", "modes": 1, "harmonic_per_cm": {"r²SCAN+rVV10": 576, "rev-vdW-DF2": 558, "PBEsol": 534}, "harmonic_with_D_per_cm": 408, "normal_intensity_km_per_mol": {"r²SCAN+rVV10": 0.0, "rev-vdW-DF2": 0.0, "PBEsol": 0.0}}, {"assignment": "bend of SiH on two Si", "at": "Si12", "share_percent": 69, "mixed_with": "bend of H on two Si (30%)", "modes": 1, "harmonic_per_cm": {"r²SCAN+rVV10": 477, "rev-vdW-DF2": 450, "PBEsol": 493}, "harmonic_with_D_per_cm": 339, "normal_intensity_km_per_mol": {"r²SCAN+rVV10": 0.1, "rev-vdW-DF2": 0.1, "PBEsol": 0.1}}], "agreement": "rev-vdW-DF2's wavenumbers lie a mean 4.0% below r²SCAN+rVV10's, and it agrees on the order of 4 of 4 pairs of bands 20 to 200 cm⁻¹ apart. PBEsol's wavenumbers lie a mean 3.1% below r²SCAN+rVV10's, and it agrees on the order of 4 of 4 pairs of bands 20 to 200 cm⁻¹ apart.", "positions_Å": "Si12 11.12 7.69 13.72; H146 11.76 7.69 15.07; H161 9.59 7.69 14.27"}, "difference_spectrum": {"about": "r²SCAN+rVV10's harmonic spectrum of the moving groups alone, after the step less before, for a field along the normal, with Gaussian lines 20 cm⁻¹ wide at half height. These are its largest peaks above 970 cm⁻¹ that come from the bands given, each as the km/mol of one line of the same height. A band that only shifts makes a loss beside a gain, though one of the two can be too low or too weak to be listed. Gases aren't included. Nor are any groups that were held, whose intensities can change by as much or more, as an adsorbate screens or turns them.", "peaks": [{"per_cm": 2234, "mostly": "Si–H stretch of SiH₂ on two Si"}, {"per_cm": 2167, "mostly": "Si–H stretch of SiH on two Si"}, {"per_cm": 1585, "mostly": "antisymmetric stretch of H on two Si"}], "held_groups": "By PBEsol's forces in fields of ±0.1 V/Å, and with each bond as a local mode, the held bonds' stretches' summed normal intensity goes from 167 to 178 km/mol for 14 Si–H."}, "run_times": ["r²SCAN+rVV10 relaxation in VASP, after a rough warm-up in PBEsol, 2 runs (160 to 162 atoms): 817 to 1,571 s each on 32 vCPUs (AMD EPYC).", "r²SCAN+rVV10 force constants and dipole derivatives by finite differences in VASP, after a rough warm-up in PBEsol, 3 runs (160 to 162 atoms): 4,182 to 7,213 s each on 32 vCPUs (AMD EPYC, Intel Xeon).", "r²SCAN+rVV10 forces in two fields along the normal in VASP, after a rough warm-up in PBEsol, 2 runs (160 to 162 atoms): 937 to 1,080 s each on 32 vCPUs (AMD EPYC).", "rev-vdW-DF2 relaxation in VASP, after a rough warm-up in PBEsol, 2 runs (160 to 162 atoms): 809 to 1,008 s each on 16 vCPUs (AMD EPYC, Intel Xeon).", "rev-vdW-DF2 force constants and dipole derivatives by finite differences in VASP, after a rough warm-up in PBEsol, 2 runs (160 to 162 atoms): 6,041 to 9,235 s each on 16 vCPUs (AMD EPYC).", "rev-vdW-DF2 forces in two fields along the normal in VASP, after a rough warm-up in PBEsol, 2 runs (160 to 162 atoms): 1,006 to 1,053 s each on 16 vCPUs (AMD EPYC).", "PBEsol relaxation in VASP, after a rough warm-up in PBEsol, 2 runs (160 to 162 atoms): 559 to 953 s each on 16 vCPUs (AMD EPYC, Intel Xeon).", "PBEsol force constants and dipole derivatives by finite differences in VASP, after a rough warm-up in PBEsol, 2 runs (160 to 162 atoms): 3,553 to 7,277 s each on 16 vCPUs (AMD EPYC).", "PBEsol Born charges by perturbation theory in VASP, after a rough warm-up in PBEsol, 2 runs (160 to 162 atoms): 1,909 to 2,038 s each on 16 vCPUs (AMD EPYC).", "PBEsol forces in two fields along the normal in VASP, after a rough warm-up in PBEsol, 2 runs (160 to 162 atoms): 534 to 598 s each on 16 vCPUs (AMD EPYC)."]}